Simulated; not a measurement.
{"material": "amorphous Zn₅₃Hf₁₇Sn₁₆In₁₄ oxide", "family": "amorphous oxide semiconductors", "design": {"base": "Zn", "second": "In", "second_percent": 14, "third": "Hf", "third_percent": 17, "fourth": "Sn", "fourth_percent": 16}, "nominal_atomic_percent": {"Hf": 7.08, "In": 5.83, "O": 58.33, "Sn": 6.67, "Zn": 22.08}, "method": "One cell of this glass, which learned potentials quenched from the melt and DFT then relaxed. One cell's values scatter about the glass's. Springs kept the hot anions from pairing. So fast a quench leaves more disorder than a real glass has, and the composition may really crystallise or unmix. VASP then calculated the cells in r²SCAN+rVV10 at one k-point, without spin. A learned potential proposes how the ions follow a strain or a field, and directions in which it slides are pinned. That can leave one cell's modulus a fifth too high. The moduli are Voigt's averages, an upper bound. Neighbours are counted within 1.32 times the cation's usual distance to its three nearest anions, and their means are over the cations. The mean bond length averages each kind of bond's median. The formation energy is from the elements' crystals and molecules, with no correction. The electrons' responses are plain r²SCAN's. The spectrum is of independent electrons on a finer mesh, with the empty bands raised by HSE06's shift. Tauc's line is fitted where α is 30,000 to 200,000 per cm, and no gap is given where it ends well below the cells' lowest transitions. The index is at 633 nm, from ε∞ in a finite field, with that spectrum's dispersion.", "check_against_measurements": {"summary": "Against measurements on dense films and bulk glasses of oxides and oxynitrides, this method's mean error, and its root-mean-square error in a change, were: density 1% low and 5% (45 cases); Young's modulus 18% low and 21% (29 cases); index 1% high and 3% (34 cases); dielectric constant κ 3% low and 37% (76 cases); Tauc gap 13% low and 23% (31 cases, and 1 with no value). Over amorphous materials of all sorts, they were 1% high and 2% for 50 bond lengths, and 1% high and 13% for 53 coordination numbers. No formation energy or thermal conductivity was compared.", "properties": {"density": {"bar": "met", "least_change_taken_as_resolved": "12%"}, "Young's modulus": {"bar": "missed, with an error in a change of 21% (23% among films), against a bar of 11% and 64% for predicting no change", "least_change_taken_as_resolved": "26%"}, "refractive index": {"bar": "missed, with an error in a change of 4.1% among films, against a bar of 3.5% and 19% for predicting no change", "least_change_taken_as_resolved": "7%"}, "dielectric constant κ": {"bar": "missed, with an error in a change of 37% (45% among films), against a bar of 15% and 90% for predicting no change", "least_change_taken_as_resolved": "57%"}, "mean bond length": {"bar": "missed, with an error in a change of 2.7% among films, against a bar of 2% and 22% for predicting no change", "least_change_taken_as_resolved": "4%"}, "mean coordination number": {"bar": "missed, with an error in a change of 13% (15% among films), against a bar of 10% and 69% for predicting no change", "least_change_taken_as_resolved": "17%"}}}, "atoms_in_the_cell": {"Hf": 8, "In": 6, "O": 60, "Sn": 6, "Zn": 23}, "density_g_per_cm3": 7.007, "youngs_modulus_gpa": 127.777, "mean_coordination": 5.233, "mean_bond_length_angstrom": 2.072, "formation_energy_ev_per_atom": -2.151, "bulk_modulus_gpa": 121.602, "shear_modulus_gpa": 48.223, "failures": [], "structure_from_the_learned_potential": {"cubic_cell_side_angstrom": 10.787, "positions_angstrom": {"Hf": [[1.065, 6.152, 6.768], [8.981, 0.917, 5.125], [1.133, 9.301, 5.244], [0.95, 1.726, 4.113], [5.945, 7.564, 1.958], [7.725, 10.269, 10.417], [3.116, 6.571, 4.171], [10.367, 7.567, 10.219]], "In": [[8.264, 1.863, 2.05], [0.625, 4.498, 1.532], [6.643, 6.849, 9.799], [3.753, 9.991, 2.978], [2.39, 3.738, 9.355], [10.414, 1.182, 10.231]], "O": [[2.664, 10.347, 6.234], [5.879, 2.021, 7.032], [7.471, 1.924, 4.02], [4.775, 0.768, 4.213], [6.975, 5.87, 0.926], [7.905, 10.04, 8.213], [10.465, 8.212, 1.437], [4.77, 6.72, 5.509], [0.124, 0.963, 8.221], [8.629, 6.918, 9.023], [8.567, 1.882, 6.755], [4.813, 3.702, 5.177], [8.361, 1.442, 9.743], [9.933, 1.02, 3.19], [2.844, 7.277, 7.229], [3.24, 1.929, 7.501], [5.248, 9.956, 6.75], [3.069, 8.599, 4.379], [6.891, 8.573, 0.344], [4.724, 6.353, 0.009], [8.789, 3.516, 1.057], [10.121, 5.779, 0.395], [9.133, 0.122, 1.039], [1.659, 7.973, 10.4], [1.268, 3.981, 7.472], [5.724, 9.197, 3.062], [1.553, 10.549, 3.379], [2.266, 4.998, 0.227], [1.103, 7.234, 4.974], [9.992, 5.708, 6.269], [5.544, 7.964, 8.389], [6.442, 5.367, 8.131], [10.416, 2.863, 5.118], [2.706, 2.167, 4.924], [1.367, 2.791, 2.447], [3.334, 2.21, 10.322], [4.509, 6.314, 2.728], [0.502, 3.132, 10.354], [9.705, 9.439, 9.869], [10.206, 8.933, 3.917], [4.927, 3.082, 1.828], [5.842, 0.275, 9.706], [6.669, 0.697, 1.367], [7.663, 4.717, 5.518], [7.815, 10.105, 5.022], [3.695, 8.566, 1.326], [7.404, 7.055, 3.307], [1.022, 0.178, 0.689], [0.081, 0.287, 5.532], [0.486, 6.358, 8.714], [1.838, 6.347, 2.474], [9.001, 4.068, 8.424], [2.921, 10.03, 9.053], [7.707, 7.388, 6.161], [3.719, 0.475, 1.351], [6.049, 3.249, 10.162], [0.449, 8.781, 7.15], [10.03, 5.306, 3.059], [2.284, 5.116, 5.331], [3.879, 4.541, 7.983]], "Sn": [[4.315, 0.839, 6.171], [2.918, 6.798, 0.775], [5.13, 1.619, 0.35], [10.617, 10.071, 2.165], [3.089, 3.612, 6.318], [8.288, 5.748, 7.333]], "Zn": [[5.383, 4.66, 0.851], [8.595, 5.424, 1.743], [2.239, 1.786, 1.078], [6.689, 3.063, 5.524], [1.965, 8.406, 8.493], [4.025, 8.559, 6.173], [6.533, 0.036, 3.631], [8.374, 8.309, 4.468], [0.044, 7.117, 3.114], [7.311, 1.114, 8.025], [10.287, 2.765, 7.278], [5.573, 3.558, 8.305], [4.808, 9.71, 8.81], [9.518, 4.552, 4.747], [4.681, 6.339, 7.521], [6.911, 8.864, 7.065], [2.648, 9.86, 0.178], [8.016, 3.357, 10.034], [4.436, 2.697, 3.583], [9.874, 9.929, 7.937], [10.427, 4.746, 9.512], [6.511, 6.223, 4.874], [1.934, 0.488, 7.884]]}}, "structure_relaxed_by_dft": {"cubic_cell_side_angstrom": 10.784, "positions_angstrom": {"Hf": [[1.061, 6.151, 6.771], [8.984, 0.905, 5.135], [1.141, 9.297, 5.249], [0.952, 1.728, 4.115], [5.931, 7.566, 1.937], [7.711, 10.273, 10.426], [3.11, 6.567, 4.169], [10.371, 7.571, 10.221]], "In": [[8.251, 1.86, 2.054], [0.625, 4.504, 1.531], [6.643, 6.844, 9.784], [3.758, 9.993, 2.975], [2.391, 3.737, 9.345], [10.407, 1.177, 10.23]], "O": [[2.658, 10.345, 6.24], [5.856, 2.016, 7.032], [7.466, 1.899, 4.026], [4.774, 0.762, 4.211], [6.961, 5.875, 0.924], [7.899, 10.033, 8.229], [10.459, 8.205, 1.445], [4.766, 6.713, 5.493], [0.117, 0.966, 8.22], [8.638, 6.916, 9.026], [8.544, 1.885, 6.752], [4.815, 3.719, 5.17], [8.364, 1.438, 9.748], [9.929, 1.029, 3.201], [2.838, 7.273, 7.211], [3.221, 1.939, 7.492], [5.247, 9.958, 6.738], [3.067, 8.601, 4.375], [6.877, 8.568, 0.336], [4.723, 6.36, 10.777], [8.789, 3.514, 1.064], [10.12, 5.782, 0.395], [9.11, 0.102, 1.064], [1.663, 7.976, 10.409], [1.27, 3.995, 7.47], [5.733, 9.198, 3.058], [1.553, 10.55, 3.385], [2.265, 4.996, 0.219], [1.102, 7.229, 4.963], [9.993, 5.702, 6.264], [5.547, 7.957, 8.37], [6.452, 5.359, 8.127], [10.414, 2.852, 5.133], [2.721, 2.17, 4.912], [1.361, 2.8, 2.452], [3.33, 2.207, 10.307], [4.485, 6.309, 2.698], [0.505, 3.126, 10.355], [9.715, 9.448, 9.876], [10.2, 8.94, 3.925], [4.928, 3.077, 1.827], [5.846, 0.284, 9.685], [6.668, 0.7, 1.33], [7.665, 4.709, 5.517], [7.816, 10.079, 5.074], [3.718, 8.562, 1.324], [7.395, 7.047, 3.293], [1.015, 0.187, 0.698], [0.09, 0.289, 5.534], [0.506, 6.367, 8.719], [1.834, 6.346, 2.472], [9.005, 4.066, 8.42], [2.93, 10.032, 9.054], [7.71, 7.379, 6.158], [3.716, 0.482, 1.35], [6.042, 3.255, 10.16], [0.457, 8.768, 7.148], [10.024, 5.301, 3.056], [2.272, 5.114, 5.323], [3.88, 4.545, 7.978]], "Sn": [[4.3, 0.839, 6.167], [2.924, 6.792, 0.782], [5.122, 1.622, 0.339], [10.611, 10.069, 2.17], [3.095, 3.622, 6.309], [8.293, 5.746, 7.327]], "Zn": [[5.374, 4.659, 0.848], [8.585, 5.424, 1.739], [2.236, 1.792, 1.076], [6.69, 3.057, 5.533], [1.982, 8.403, 8.496], [4.044, 8.549, 6.161], [6.541, 0.025, 3.672], [8.379, 8.291, 4.462], [0.04, 7.113, 3.126], [7.292, 1.112, 8.03], [10.28, 2.763, 7.284], [5.571, 3.56, 8.299], [4.819, 9.703, 8.796], [9.511, 4.541, 4.737], [4.68, 6.337, 7.518], [6.923, 8.883, 7.034], [2.642, 9.86, 0.181], [8.014, 3.36, 10.032], [4.431, 2.694, 3.581], [9.872, 9.919, 7.94], [10.428, 4.75, 9.508], [6.513, 6.216, 4.866], [1.928, 0.495, 7.897]]}}, "run_times": ["melt and quench on the learned potential PET-MAD-S 1.6 (with VASP's single points, to correct its pressure), 6 runs (98 to 103 atoms): 2,715 to 4,823 s each on 16 vCPUs (AMD EPYC, Intel Xeon).", "r²SCAN+rVV10 relaxation in VASP, 6 runs (98 to 103 atoms): 828 to 4,248 s each on 16 vCPUs (AMD EPYC, Intel Xeon).", "r²SCAN response to a field in VASP, 4 runs (98 to 103 atoms): 1,374 to 3,523 s each on 16 vCPUs (AMD EPYC).", "r²SCAN+rVV10 force constants in VASP, 4 runs (98 to 103 atoms): 1,805 to 2,968 s each on 16 vCPUs (AMD EPYC, Intel Xeon).", "r²SCAN+rVV10 elastic constants in VASP, 6 runs (98 to 103 atoms): 2,825 to 6,615 s each on 16 vCPUs (AMD EPYC).", "HSE06 levels in VASP, 4 runs (98 to 103 atoms): 276 to 466 s each on 16 vCPUs (AMD EPYC, Intel Xeon).", "r²SCAN optical spectrum in VASP, 4 runs (98 to 103 atoms): 2,363 to 3,263 s each on 16 vCPUs (AMD EPYC)."]}